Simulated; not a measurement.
{"formula": "TiRuRhSb", "space_group": "I-4m2", "property": "Mössbauer parameters", "of": {"nucleus": "121Sb"}, "method": {"name": "r²SCAN", "program": "dft", "known_error": "In our tests its isomer shifts missed 16 measured ones by 0.5 mm/s on average, and its quadrupole couplings missed 83 measured ones of various elements, three of them Sb's, by 10% in the median."}, "notes": ["The parameters are for atoms at rest. Velocities are for the γ ray of 37.13 keV. The coupling is eQVzz, for the ground level's tabulated quadrupole moment Q of −543 mb (Stone, IAEA, INDC(NDS)-0833, 2021).", "The isomer shift is against InSb, from the density at the nucleus by a straight line that is fitted to the measured shifts of 16 sites. In our tests that line put InSb itself at +0.47 mm/s, and not at zero. How well it ranks similar crystals hasn't been tested.", "Spin–orbit coupling is left out, which can move the gradients at and beside Sb. In our tests it moved some heavy elements' by next to nothing, and Bi's in Bi₂Se₃ by over half."], "structure": {"cell": {"a": 4.115, "c": 7.31}, "sites": [["Ti", "2a", 0, 0, 0], ["Ru", "2c", 0, 0.5, 0.25], ["Rh", "2d", 0, 0.5, 0.75], ["Sb", "2b", 0, 0, 0.5]], "relaxed_in": "r²SCAN", "starting_structure": "a calculated one from the Alexandria database"}, "values": {"sites": {"Sb": {"isomer_shift_mm_per_s": 3.39, "quadrupole_coupling_mm_per_s": -1.39, "Vzz_1e21_V_per_m2": 3.16, "asymmetry": 0, "Vzz_axis": "along c"}}}, "ground_state": {"method": "r²SCAN", "program": "dft", "energy_above_hull_meV_per_atom": 104, "magnetic_order": "none"}, "notes_on_the_results": {"notes": ["By Löwdin's projections, Sb's valence shell holds 1.45 s and 3.48 p electrons, of which the p orbital along the axis of Vzz holds 1.15 electrons, and the two across it 1.17 each on average. These counts move charge from anions to cations, so they compare only between sites with like neighbours, and to about 0.03 electron. In our tests an imbalance of under 0.2 electron followed the gradient poorly. In a few test crystals an s electron was worth about −19 mm/s of shift, and a p electron +1."]}, "run_times": {"this_property": ["r²SCAN single point with electric field gradients (4 atoms, 16,000 k-points): 20 s on 16 vCPUs (AMD EPYC).", "r²SCAN single point with electric field gradients (4 atoms, 6,400 k-points): 38 s on 4 vCPUs (AMD EPYC).", "r²SCAN single point (4 atoms, 3,456 k-points): 52 s on 4 vCPUs (Intel Xeon).", "Together these used 11 vCPU-minutes."]}}